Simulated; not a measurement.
{"formula": "Mg3Ag5", "space_group": "P4/mmm", "property": "relaxed structure and formation energy", "method": {"name": "r²SCAN", "program": "dft", "known_error": "On alloys and other crystals with few anions or none in our tests, it missed measured formation enthalpies by 0.05 eV per atom and volumes by 1.5% on average. Its competing phases and elements may have used any of our builds. Put on one zero, their energies agreed within 0.13 meV per atom in nine of ten, but about one magnetic run in fifty ended in another state."}, "notes": ["A learned potential took the relaxation's first steps, and DFT finished it. No distortion of lower symmetry was looked for, except any that an order of spins or orbitals brings, so the crystal may be unstable against one.", "The hull is built from a list of measured and predicted phases of these elements, in the same method. Most of those were relaxed by a learned potential and then loosely by DFT, which in a few left the potential's cell as it was.", "In our tests the cohesive energies of 22 transition metals missed by 0.4 eV per atom on average, and a compound carries its elements' errors in proportion.", "The states at the Fermi level are averaged over about 0.1 eV.", "A label such as Mg1 counts that element's sites, in the structure's order.", "The formation energy is relative to hcp Mg and fcc Ag.", "Our list of phases has no other structure of this formula, so none was compared."], "structure": {"cell": {"a": 3.374, "c": 12.477}, "sites": [["Mg", "1a", 0, 0, 0], ["Mg", "2h", 0.5, 0.5, 0.3711], ["Ag", "1b", 0, 0, 0.5], ["Ag", "2g", 0, 0, 0.2494], ["Ag", "2h", 0.5, 0.5, 0.1227]], "relaxed_in": "r²SCAN", "before_relaxation": {"source": "a calculated one from the Open Quantum Materials Database", "space_group": "P4/mmm", "cell": {"a": 3.401, "c": 12.317}, "sites": [["Mg", "1a", 0, 0, 0], ["Mg", "2h", 0.5, 0.5, 0.371], ["Ag", "1b", 0, 0, 0.5], ["Ag", "2g", 0, 0, 0.2514], ["Ag", "2h", 0.5, 0.5, 0.1224]]}}, "values": {"formation_energy_eV_per_atom": -0.158, "energy_above_hull_meV_per_atom": 13, "cohesive_energy_eV_per_atom": 2.59, "band_gap_eV": 0.0, "states_at_fermi_level_per_eV_per_atom": 0.28, "unenhanced_sommerfeld_coefficient_mJ_per_K2_per_mol_of_atoms": 0.67, "density_g_per_cm3": 7.16, "volume_Å3_per_atom": 17.75, "magnetic_order": "none", "dimensions_of_bonding": 3, "is_polar": false, "nearest_neighbours_Å": {"Mg–Ag": 2.83}, "neighbours": {"Mg1": "10 Ag (8 at 2.83 and 2 at 3.11 Å)", "Mg2": "9 Ag (4 at 2.83, 4 at 2.88 and 1 at 3.10 Å) and 1 Mg at 3.22 Å", "Ag1": "8 Mg at 2.88 Å and 6 Ag (2 at 3.13 and 4 at 3.37 Å)", "Ag2": "5 Mg (4 at 2.83 and 1 at 3.11 Å) and 5 Ag (4 at 2.86 and 1 at 3.13 Å)", "Ag3": "5 Mg (4 at 2.83 and 1 at 3.10 Å) and 5 Ag (4 at 2.86 and 1 at 3.06 Å)"}, "lowest_mixture_of_other_formulas": [{"formula": "MgAg", "space_group": "Pm-3m", "share_of_atoms": 0.5, "formation_energy_eV_per_atom": -0.211, "structure_is_from": "the Materials Project"}, {"formula": "MgAg3", "space_group": "Cmcm", "share_of_atoms": 0.5, "formation_energy_eV_per_atom": -0.13, "structure_is_by_analogy": true}], "energy_above_that_mixture_meV_per_atom": 13}, "notes_on_the_results": {"notes": ["The relaxed crystal is itself among the listed phases, one from OQMD.", "No lower state came from starting with parallel spins."]}, "run_times": {"relaxation_and_ground_state": ["The learned potential PET-MAD, first guess at the structure, which DFT may not use (8 atoms): 11 s on 4 vCPUs (AMD EPYC).", "r²SCAN single point, 5 runs (8 atoms): from 8 s (64 k-points, spin-polarised) to 16 s (676 k-points) on 4 vCPUs, summing to 58 s.", "r²SCAN relaxation (8 atoms, 256 k-points, 5 steps): 14 s on 4 vCPUs (AMD EPYC).", "r²SCAN single point with band energies (8 atoms, 324 k-points, bands at 169 k-points): 12 s on 4 vCPUs (AMD EPYC).", "Together these used 6.3 vCPU-minutes."]}}